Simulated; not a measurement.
{"material": "amorphous SiO₂/largely crystalline HfO₂ with an oxide layer of 75% Ta and 25% Sc", "family": "dipole layers between amorphous silica and largely crystalline hafnia", "design": {"dopant": "Sc", "codopant": "Ta", "share": 75}, "added_cations_1e14_per_cm2": {"Sc": 1.81, "Ta": 5.44}, "method": "Learned potentials made this structure. NEP89 quenched the two films, and PET-MAD relaxed them, and then, with every mass set to 25 u, melted the middle of the stack at 5000 K, held it at 3200 K for 4.5 ps, cooled it to 1400 K in 9 ps and then to 100 K, and relaxed it. r²SCAN at 500 eV (PAW, Γ point, dipole correction) then relaxed it for up to 12 steps, towards 0.12 eV/Å. Atoms tagged 0 stayed where the potentials put them, and those tagged 2 moved as one body. The undoped stacks' and crystalline oxides' values were calculated beforehand in the DFT code, with the same PAW files. A threshold shift is the vacuum step of a blank, which is the same stack with a layer of HfO₂, less this stack's.", "check_against_measurements": "This method missed its check: for six elements, differences between mean shifts were 0.32 V off, where 0.25 was allowed and predicting no change gives 0.44. That supports a large change's direction, and not its size. The other quantities are unchecked. Measured with Sc alone, in other stacks: −0.05 V for a whole film of its oxide, with fixed charge taken out (Adachi et al., ECS Transactions 11(4), 157, 2007).", "limits": "There is no silicon channel, gate metal or fixed charge, and the layer was put at the interface by hand. The potentials have no explicit long-range electrostatics. PET-MAD's energies favour large dipoles more than r²SCAN's do, so it probably exaggerates differences between layers. The slab's free faces can set its gap. The melt's height is fixed by an assumed volume for each oxide, which the added thickness mostly repeats.", "note": "This is one small glass. Its step scatters from glass to glass by 0.6 to 1.2 V, depending on the layer, so only the mean of many is a prediction. A state's shares are as the DFT code divides it among the atoms, and another division would give other shares.", "zero_of_the_shifts": "The blank only adds HfO₂ to HfO₂, which should shift nothing, yet its vacuum step lies 0.26 ± 0.05 V from that of the stack with no layer, for an unknown cause. So the zero of these shifts is unsure by about that much, and those from the blank were mostly more negative than the measured ones. This layer's mean shift is negative from the blank and positive from the stack with no layer, so the calculation doesn't show which way it moves a threshold.", "threshold_shift_of_all_cells_V": {"mean": -0.075, "standard_error": 0.071, "cells": 124, "mean_from_the_stack_with_no_layer": 0.193}, "r2SCAN": {"vacuum_step_hafnia_less_silica_eV": -2.225, "slab_gap_eV": 4.065, "highest_filled_state_shares": {"O": 0.95, "Si": 0.03, "Hf": 0.0, "Ta": 0.0, "Sc": 0.02}, "lowest_empty_state_shares": {"O": 0.33, "Si": 0.01, "Hf": 0.05, "Ta": 0.56, "Sc": 0.06}, "threshold_shift_V": 0.367, "largest_force_left_eV_per_angstrom": 0.279, "dopants": {"Sc": {"effective_coordination_number": 4.47, "oxygen_bond_angstrom": 2.037, "share_of_its_oxygens_on_Si": 0.25, "share_of_its_oxygens_on_Hf": 0.25}, "Ta": {"effective_coordination_number": 4.59, "oxygen_bond_angstrom": 1.906, "share_of_its_oxygens_on_Si": 0.24, "share_of_its_oxygens_on_Hf": 0.44}}, "Si_O_Si_bridges": 44, "oxygens_on_one_Si": 8, "O_O_bonds": 0}, "structure_from_the_learned_potentials": {"cell_angstrom": [10.5, 10.5, 30.0], "elements": "O O Si O Si O O O O O Si Si O O O O O O O Si O O Si O O O O O Si O O O O Si O Si O Si O O Si O O O Si O O O Si O Si Si Si Si Si O O O O O O O O O Si Si Si Si O Si O Si Hf O O O Hf Hf O O O O O O Hf Hf O O O O O O O O O O O O O O O Hf Hf O O Hf Hf O O Hf Hf O O O Hf O O Hf Hf Hf O Hf O O O O O Hf O O Hf Hf O Hf O O O O Hf Hf O O Hf Hf Ta O O O O O O Sc O O O O O O O O Ta O Ta Ta O Sc O Ta O Ta", "tags": "00010011011110000011101100110101000001010110010010111111110011111000000011221221212122212111122122222211211112222122112211212112221121111212111211111111111111111111111111", "positions_angstrom": [[3.497, 2.172, 6.484], [4.709, 10.22, 8.811], [0.591, 2.062, 8.846], [7.421, 2.55, 9.467], [2.102, 1.363, 6.494], [1.678, 7.81, 5.386], [0.687, 2.31, 10.384], [2.172, 5.687, 13.304], [9.574, 1.588, 8.502], [8.823, 0.634, 10.756], [6.999, 4.019, 9.955], [9.531, 5.364, 11.477], [5.786, 3.818, 11.051], [1.025, 2.388, 5.829], [9.637, 4.157, 6.577], [4.038, 8.484, 6.038], [7.383, 0.137, 8.453], [5.687, 0.768, 6.644], [4.887, 7.03, 10.982], [1.943, 4.78, 11.997], [10.306, 6.159, 10.314], [10.448, 8.305, 9.119], [4.497, 1.04, 9.807], [8.279, 4.592, 10.773], [1.365, 6.654, 7.767], [8.922, 6.267, 8.198], [8.196, 7.768, 10.274], [2.374, 7.868, 10.021], [2.509, 8.99, 6.144], [9.446, 9.103, 12.236], [2.26, 10.498, 5.619], [3.037, 1.085, 10.538], [4.19, 7.248, 8.415], [8.236, 1.189, 9.321], [9.948, 6.637, 5.851], [6.011, 10.142, 7.785], [7.526, 5.428, 6.157], [3.602, 6.8, 10.013], [5.747, 3.474, 6.559], [4.316, 8.557, 12.99], [4.978, 2.168, 7.098], [8.871, 6.493, 12.465], [0.264, 4.522, 12.066], [4.911, 2.234, 8.742], [9.001, 5.64, 6.706], [6.851, 8.277, 12.382], [5.216, 6.1, 6.519], [1.629, 1.094, 8.042], [1.808, 1.766, 11.388], [0.963, 3.523, 8.206], [5.434, 7.464, 12.46], [9.409, 7.144, 9.42], [5.731, 2.521, 12.051], [3.965, 1.994, 14.634], [8.356, 7.944, 11.9], [2.813, 5.446, 10.681], [5.622, 6.339, 13.597], [2.351, 3.154, 12.057], [6.573, 4.87, 8.612], [2.074, 9.091, 7.697], [7.149, 2.579, 12.871], [5.53, 1.21, 11.076], [0.866, 0.591, 12.089], [4.617, 2.459, 13.222], [9.735, 0.201, 12.057], [6.244, 4.941, 7.005], [4.938, 7.596, 7.047], [1.471, 7.997, 8.692], [6.199, 8.6, 7.319], [1.042, 6.544, 6.168], [1.518, 5.007, 5.884], [0.704, 3.779, 6.604], [9.82, 8.856, 20.475], [4.694, 5.098, 20.74], [6.365, 6.427, 22.799], [9.865, 3.904, 22.609], [6.196, 3.61, 20.408], [8.115, 5.312, 23.091], [8.111, 9.191, 24.545], [8.168, 10.165, 20.915], [6.365, 3.903, 22.607], [8.109, 4.767, 20.88], [2.865, 6.426, 22.8], [9.952, 10.219, 18.901], [4.614, 5.313, 23.091], [1.113, 0.064, 23.077], [8.118, 6.752, 24.611], [6.94, 0.681, 15.053], [9.864, 1.184, 22.791], [1.12, 7.81, 20.459], [3.59, 7.198, 15.5], [6.747, 1.762, 20.176], [2.749, 5.138, 18.919], [4.612, 9.192, 24.548], [4.615, 6.751, 24.614], [1.166, 5.092, 21.011], [6.362, 9.155, 22.595], [4.613, 3.938, 24.56], [9.865, 6.429, 22.789], [4.612, 1.496, 24.605], [9.865, 9.158, 22.593], [6.365, 7.902, 24.181], [4.414, 6.419, 19.083], [4.711, 10.208, 20.906], [2.865, 9.153, 22.594], [8.136, 6.143, 19.117], [10.052, 3.875, 20.507], [1.34, 2.625, 20.393], [6.505, 9.893, 18.878], [1.113, 5.312, 23.09], [9.865, 7.9, 24.176], [1.115, 3.938, 24.562], [1.114, 1.496, 24.608], [4.339, 2.481, 20.758], [2.865, 7.901, 24.182], [2.864, 1.179, 22.789], [1.865, 8.777, 14.529], [4.86, 0.96, 19.251], [9.864, 2.645, 24.189], [6.364, 2.645, 24.187], [7.233, 1.48, 17.479], [0.967, 1.054, 19.221], [8.113, 3.938, 24.563], [10.034, 5.115, 18.962], [2.863, 3.902, 22.606], [4.524, 7.734, 20.687], [5.644, 8.71, 15.733], [4.613, 0.063, 23.075], [1.11, 6.751, 24.611], [6.364, 1.179, 22.793], [8.166, 0.818, 19.122], [2.904, 3.857, 20.526], [8.114, 1.496, 24.609], [2.865, 9.043, 20.432], [1.047, 10.295, 20.954], [9.543, 2.205, 19.535], [8.127, 7.578, 20.726], [1.113, 9.191, 24.547], [1.14, 6.525, 18.87], [8.114, 0.066, 23.076], [2.969, 7.748, 18.746], [4.826, 0.295, 17.312], [6.379, 8.658, 20.521], [2.864, 2.645, 24.185], [3.638, 8.982, 14.667], [4.993, 2.9, 18.512], [8.254, 9.279, 16.769], [4.715, 2.767, 15.842], [3.97, 0.377, 14.726], [2.372, 2.376, 14.734], [9.766, 2.647, 15.215], [5.497, 6.672, 15.505], [9.947, 7.328, 14.955], [2.854, 0.224, 19.179], [7.28, 3.481, 15.605], [8.156, 6.402, 17.006], [6.312, 7.117, 18.994], [7.046, 4.339, 18.649], [9.641, 7.603, 18.78], [9.143, 0.931, 13.372], [6.478, 10.206, 16.659], [0.837, 7.235, 17.035], [9.412, 7.719, 16.642], [8.036, 2.058, 14.442], [1.218, 4.773, 15.962], [1.48, 6.688, 14.946], [5.212, 5.341, 17.042], [6.0, 3.606, 17.023], [1.177, 2.1, 17.473], [0.988, 2.994, 15.842]]}, "structure_after_r2SCAN": {"cell_angstrom": [10.5, 10.5, 30.0], "elements": "O O Si O Si O O O O O Si Si O O O O O O O Si O O Si O O O O O Si O O O O Si O Si O Si O O Si O O O Si O O O Si O Si Si Si Si Si O O O O O O O O O Si Si Si Si O Si O Si Hf O O O Hf Hf O O O O O O Hf Hf O O O O O O O O O O O O O O O Hf Hf O O Hf Hf O O Hf Hf O O O Hf O O Hf Hf Hf O Hf O O O O O Hf O O Hf Hf O Hf O O O O Hf Hf O O Hf Hf Ta O O O O O O Sc O O O O O O O O Ta O Ta Ta O Sc O Ta O Ta", "tags": "00010011011110000011101100110101000001010110010010111111110011111000000011221221212122212111122122222211211112222122112211212112221121111212111211111111111111111111111111", "positions_angstrom": [[3.497, 2.172, 6.484], [4.709, 10.22, 8.811], [0.591, 2.062, 8.846], [7.414, 2.537, 9.468], [2.102, 1.363, 6.494], [1.678, 7.81, 5.386], [0.671, 2.29, 10.388], [2.341, 5.509, 13.269], [9.574, 1.588, 8.502], [8.834, 0.602, 10.746], [7.033, 4.02, 9.941], [9.588, 5.336, 11.433], [5.848, 3.828, 11.069], [1.025, 2.388, 5.829], [9.637, 4.157, 6.577], [4.038, 8.484, 6.038], [7.383, 0.137, 8.453], [5.687, 0.768, 6.644], [4.932, 7.016, 10.893], [2.025, 4.705, 11.915], [10.339, 6.16, 10.283], [10.448, 8.305, 9.119], [4.519, 1.034, 9.795], [8.35, 4.552, 10.723], [1.365, 6.654, 7.767], [8.922, 6.267, 8.198], [8.195, 7.746, 10.242], [2.374, 7.844, 10.022], [2.509, 8.99, 6.144], [9.494, 9.04, 12.189], [2.26, 10.498, 5.619], [3.053, 1.028, 10.491], [4.19, 7.248, 8.415], [8.236, 1.189, 9.321], [9.948, 6.637, 5.851], [6.011, 10.142, 7.785], [7.526, 5.428, 6.157], [3.617, 6.791, 9.965], [5.747, 3.474, 6.559], [4.369, 8.578, 12.844], [4.978, 2.168, 7.098], [8.877, 6.445, 12.406], [0.343, 4.522, 12.02], [4.911, 2.234, 8.742], [9.001, 5.64, 6.706], [6.892, 8.26, 12.355], [5.216, 6.1, 6.519], [1.629, 1.094, 8.042], [1.832, 1.706, 11.322], [0.963, 3.523, 8.206], [5.474, 7.455, 12.354], [9.422, 7.139, 9.403], [5.796, 2.51, 12.033], [3.877, 1.997, 14.519], [8.383, 7.902, 11.857], [2.859, 5.416, 10.613], [5.62, 6.288, 13.452], [2.42, 3.087, 11.957], [6.573, 4.87, 8.612], [2.074, 9.091, 7.697], [7.236, 2.515, 12.837], [5.55, 1.207, 11.066], [0.923, 0.5, 12.001], [4.675, 2.481, 13.2], [9.796, 0.13, 11.989], [6.244, 4.941, 7.005], [4.938, 7.596, 7.047], [1.471, 7.997, 8.692], [6.199, 8.6, 7.319], [1.042, 6.544, 6.168], [1.518, 5.007, 5.884], [0.704, 3.779, 6.604], [10.157, 8.268, 20.234], [4.985, 4.57, 20.587], [6.678, 5.812, 22.577], [10.178, 3.289, 22.387], [6.482, 3.115, 20.222], [8.428, 4.697, 22.869], [8.424, 8.576, 24.323], [8.448, 9.594, 20.683], [6.678, 3.288, 22.386], [8.418, 4.182, 20.643], [3.177, 5.812, 22.579], [10.24, 9.649, 18.648], [4.927, 4.698, 22.869], [1.426, -0.55, 22.855], [8.431, 6.137, 24.389], [6.956, 0.495, 14.757], [10.177, 0.569, 22.569], [1.423, 7.217, 20.1], [3.622, 7.186, 15.362], [7.027, 1.285, 19.84], [3.045, 4.688, 18.744], [4.925, 8.577, 24.327], [4.928, 6.136, 24.392], [1.49, 4.462, 20.843], [6.675, 8.54, 22.374], [4.926, 3.323, 24.338], [10.178, 5.815, 22.567], [4.925, 0.881, 24.384], [10.178, 8.543, 22.372], [6.678, 7.287, 23.96], [4.7, 5.95, 18.943], [5.013, 9.677, 20.682], [3.177, 8.538, 22.373], [8.43, 5.634, 18.914], [10.381, 3.335, 20.283], [1.697, 2.078, 20.053], [6.75, 9.451, 18.613], [1.426, 4.697, 22.868], [10.178, 7.285, 23.954], [1.428, 3.324, 24.34], [1.427, 0.881, 24.386], [4.655, 1.942, 20.605], [3.177, 7.286, 23.96], [3.176, 0.564, 22.568], [1.918, 8.665, 14.272], [5.113, 0.517, 19.112], [10.177, 2.031, 23.967], [6.677, 2.03, 23.966], [7.928, 0.884, 17.111], [1.255, 0.502, 18.942], [8.426, 3.323, 24.342], [10.34, 4.615, 18.775], [3.176, 3.288, 22.384], [4.796, 7.243, 20.502], [5.689, 8.599, 15.445], [4.926, -0.552, 22.854], [1.422, 6.136, 24.39], [6.677, 0.564, 22.571], [8.489, 0.27, 18.908], [3.204, 3.349, 20.294], [8.427, 0.881, 24.388], [3.134, 8.488, 20.172], [1.344, 9.715, 20.708], [9.861, 1.616, 19.418], [8.459, 7.036, 20.514], [1.426, 8.576, 24.326], [1.438, 6.047, 18.322], [8.427, -0.549, 22.854], [3.302, 7.272, 18.453], [5.197, 0.216, 17.096], [6.69, 8.18, 20.271], [3.177, 2.03, 23.964], [3.674, 8.963, 14.51], [5.176, 2.545, 18.382], [8.376, 8.786, 16.375], [4.556, 2.723, 15.793], [3.826, 0.383, 14.623], [2.305, 2.487, 14.568], [9.815, 2.663, 15.185], [5.498, 6.601, 15.34], [10.103, 6.873, 14.752], [3.142, -0.312, 18.914], [7.228, 3.246, 15.568], [8.401, 5.92, 16.83], [6.614, 6.675, 18.838], [7.14, 4.008, 18.452], [9.909, 7.071, 18.504], [9.279, 0.86, 13.34], [6.75, 9.973, 16.384], [1.08, 7.252, 16.768], [9.563, 7.317, 16.431], [8.114, 1.916, 14.383], [1.3, 4.664, 16.363], [1.634, 6.635, 14.764], [5.268, 5.243, 16.901], [5.929, 3.479, 16.884], [1.283, 1.632, 17.22], [1.02, 2.904, 15.874]]}, "run_times": ["melt and quench of 2 cells with the learned potential PET-MAD, 64 runs (170 atoms): 2,195 to 5,505 s each on 4 vCPUs (AMD EPYC, Intel Xeon).", "r²SCAN relaxation, 126 runs (170 atoms): 146 to 971 s each on 16 vCPUs (AMD EPYC, Intel Xeon).", "HSE06 single point, 4 runs (170 atoms): 446 to 531 s each on 16 vCPUs (AMD EPYC)."]}